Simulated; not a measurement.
{"formula": "Fe4O5", "space_group": "Cmcm", "property": "relaxed structure and ground state", "method": {"name": "PBE0", "program": "dft", "in_general": "The crystal is relaxed with density functional theory in a plane-wave PAW code, using PBE0, a hybrid functional with a quarter of exact exchange, with spin. DFT starts from a learned potential's guess (PET-MAD or PET-OMat) where that lies near the starting structure, and from the starting structure too where the guess goes far. A few collinear magnetic orders are tried wherever a moment survives, and the relaxation keeps the starting symmetry unless such an order lowers it. All this is at 0 K, for perfectly ordered crystals, without zero-point energy, spin–orbit coupling, a Hubbard U or long-range dispersion forces. Here r²SCAN relaxes each crystal first and searches its magnetic orders. PBE0 then relaxes it again on a coarser k-mesh, and its energy is corrected to the usual mesh by the change that r²SCAN shows between the two. In HSE06, where we tested it, that leaves an error of about 2 meV per atom in an insulator, and up to 20 in a metal. Where both functionals give a crystal no moments and a gap of over 0.15 eV, and r²SCAN shows that the coarser mesh displaces its structure, that is corrected in the same way."}, "notes": ["PBE0 began from r²SCAN's result, and ran on a coarser k-mesh. Its energy is corrected to the usual mesh by the change that r²SCAN shows between the two, which in a metal leaves it uncertain by 5 to 20 meV per atom."], "values": {"volume_Å3_per_atom": 9.88, "density_g_per_cm3": 5.66, "formation_energy_eV_per_atom": -1.609, "band_gap_eV": 0.0, "magnetic_order": "ferrimagnetic", "net_spin_moment_μB_per_formula_unit": 4.75, "largest_atomic_spin_moment_μB": 3.9}, "structure": {"cell": {"a": 2.863, "b": 9.851, "c": 12.615}, "sites": [["Fe", "4a", 0, 0, 0], ["Fe", "4c", 0, 0.4984, 0.25], ["Fe", "8f", 0, 0.26, 0.6186], ["O", "4c", 0, 0.8392, 0.25], ["O", "8f", 0, 0.0923, 0.142], ["O", "8f", 0, 0.3584, 0.0448]], "relaxed_in": "PBE0", "starting_structure": "a measured one from the Crystallography Open Database", "before_relaxation": {"space_group": "Cmcm", "cell": {"a": 2.896, "b": 9.822, "c": 12.581}, "sites": [["Fe", "4a", 0, 0, 0], ["Fe", "4c", 0, 0.4925, 0.25], ["Fe", "8f", 0, 0.2657, 0.616], ["O", "4c", 0, 0.8236, 0.25], ["O", "8f", 0, 0.0894, 0.1423], ["O", "8f", 0, 0.354, 0.0374]]}}, "measured": ["Measured at an unlisted temperature: a = 2.896 Å, b = 9.822 Å and c = 12.581 Å (Guignard and Crichton, Mineralogical Magazine 78, 361, 2014; COD 9017651). The relaxed volume is 0.6% smaller. In the measured cell, the relaxed fractional coordinates put every atom within 0.16 Å of its measured place."], "notes_on_the_results": {"notes": ["Relaxed Fe₄O₅: space group Cmcm, 18 atoms in the primitive cell, 9.88 Å³ per atom, 5.66 g/cm³", "Neighbours: Fe1 has 6 O (2 at 2.01 and 4 at 2.08 Å) [FeO₆ octahedron, angles 86 to 94°]. Fe2 has 6 O (2 at 2.12 and 4 at 2.18 Å) and 4 Fe (2 at 2.86 and 2 at 2.90 Å) [FeO₆ trigonal prism]. Fe3 has 6 O at 1.92 to 2.28 Å and 4 Fe (2 at 2.86, 1 at 2.90 and 1 at 2.97 Å) [FeO₆ octahedron, uneven bonds, angles 80 to 104°]. O1 has 4 Fe (2 at 1.92 and 2 at 2.12 Å). O2 has 5 Fe (1 at 2.01, 2 at 2.06 and 2 at 2.18 Å). O3 has 5 Fe (2 at 2.07, 2 at 2.08 and 1 at 2.28 Å).", "Formation energy: −1.609 eV per atom, from ferromagnetic bcc Fe (space group Im-3m) and O₂ molecules.", "Magnetism: undecided, since the lowest states are too close to rank with confidence. One has opposed spins and no net moment, and the results here are for another, which is ferrimagnetic, with a net moment of 4.75 μB per formula unit (μ₀M = 0.623 T). That doubt is from r²SCAN's search. Spins are parallel out to 2.86 Å, and opposed in half of the Fe2–Fe3 pairs at 2.90 Å and in all of the Fe1–Fe3 pairs at 2.97 Å. The pairs that O bridges at over 140° are Fe–O–Fe at 4.08 Å (147°), half opposed; and Fe–O–Fe at 4.12 Å (168°), all opposed. The moments within atomic spheres, whose radii are about 0.4 of each atom's shortest bond and so grow with it, are Fe1 3.90 and −3.67; Fe2 3.60; Fe3 3.86 and −3.63; O1 0.13; O2 0.19 and 0.05; O3 0.13 and 0.03 μB. r²SCAN searched the magnetic orders from 55 collinear starts, and its best with opposed spins was then relaxed in PBE0, as were parallel spins. In PBE0 it lies 62 meV per Fe below them, give or take 45 on these k-meshes. In r²SCAN itself, the best order with opposed spins lies 96 meV per Fe below parallel spins.", "This state strains the crystal by up to 1.3% and shifts atoms by up to 0.07 Å, which is averaged out in the structure above. Before that averaging, half of Fe3 has 6 O (1 at 1.91, 4 at 2.03 and 1 at 2.37 Å) and half has 6 O at 1.94 to 2.19 Å; Fe2 has 6 O (2 at 2.12, 2 at 2.14 and 2 at 2.22 Å); half of Fe1 has 6 O (2 at 2.02 and 4 at 2.04 Å) and half has 6 O (2 at 2.00 and 4 at 2.11 Å).", "r²SCAN had relaxed the crystal to 9.75 Å³ per atom.", "Band gap (PBE0): none, so it is a metal."]}, "run_times": {"this_calculation": ["r²SCAN single point, 38 runs: from 10 s (18 atoms, 120 k-points, light settings) to 14 min (36 atoms, 288 k-points, spin-polarised) on 4 vCPUs, summing to 35 min.", "r²SCAN single point, 5 runs (spin-polarised): from 3 s (36 atoms, 90 k-points, light settings) to 4 s (18 atoms, 576 k-points) on one H100 GPU, summing to 18 s.", "r²SCAN single point, 27 runs (spin-polarised): from 6 s (18 atoms, 120 k-points, light settings) to 40 s (18 atoms, 576 k-points) on 16 vCPUs, summing to 6.7 min.", "r²SCAN relaxation, 3 runs (spin-polarised): from 20 s (18 atoms, 216 k-points, 6 steps) to 51 s (36 atoms, 60 k-points, 6 steps) on 16 vCPUs, summing to 92 s.", "r²SCAN relaxation, 2 runs (spin-polarised, 6 steps): 4 s (18 atoms, 216 k-points) and 6 s (36 atoms, 108 k-points) on one H100 GPU.", "r²SCAN relaxation, 2 runs (18 atoms, 216 k-points, spin-polarised, 7 steps): 2.9 to 4.2 min each on 4 vCPUs (Intel Xeon).", "r²SCAN+U single point, 17 runs: from 15 s (18 atoms, 120 k-points, light settings) to 3.8 min (18 atoms, 120 k-points, spin-polarised, light settings) on 4 vCPUs, summing to 20 min.", "r²SCAN+U single point, 38 runs (spin-polarised): from 13 s to 98 s (both of those: 18 atoms, 120 k-points, light settings) on 16 vCPUs, summing to 23 min.", "r²SCAN+U search for the lowest filling of the orbitals, 2 runs (spin-polarised, light settings): 34 s (36 atoms, 10 k-points) and 9.7 min (18 atoms, 20 k-points) on 4 vCPUs.", "r²SCAN+U single point, with its SCF unconverged, 2 runs (18 atoms, 120 k-points, spin-polarised, light settings): 2.6 to 4.5 min each on 4 vCPUs (AMD EPYC).", "r²SCAN+U single point, with its SCF unconverged, 2 runs (36 atoms, 90 k-points, spin-polarised, light settings): 3.9 to 5.1 min each on 16 vCPUs (AMD EPYC).", "r²SCAN+U single point, 4 runs (spin-polarised, light settings): from 36 s (36 atoms, 60 k-points) to 4.8 min (18 atoms, 120 k-points) on 16 vCPUs (AMD EPYC), summing to 9.7 min.", "r²SCAN+U single point, 2 runs (36 atoms, 90 k-points, spin-polarised, light settings): 5.0 to 7.5 min each on 32 vCPUs.", "r²SCAN+U single point (18 atoms, 120 k-points, spin-polarised, light settings): 68 s on one H100 GPU.", "PBE0 single point, 4 runs (18 atoms, 96 k-points, spin-polarised): 15 to 18 min each on 16 vCPUs, summing to 67 min.", "PBEsol+U single point, 4 runs (18 atoms, spin-polarised): from 5 s to 15 s (both of those: 15 k-points) on 4 vCPUs, summing to 38 s.", "PBEsol+U search for the lowest filling of the orbitals, 2 runs (18 atoms, spin-polarised, light settings): 57 s (15 k-points) and 8.5 min (20 k-points) on 4 vCPUs (Intel Xeon).", "PBE0 relaxation, 2 runs (18 atoms, 96 k-points, spin-polarised): 41 min (7 steps) and 64 min (10 steps) on 16 vCPUs (AMD EPYC).", "Together these used 72 vCPU-hours and 97 s of an H100."]}}